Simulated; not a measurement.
{"formula": "Rb3H2I3", "space_group": "P-1", "property": "relaxed structure and formation energy", "method": {"name": "r²SCAN+rVV10", "program": "our DFT code"}, "notes": ["A learned potential took the relaxation's first steps, and DFT finished it. No distortion of lower symmetry was looked for, except any that an order of spins or orbitals brings, so the crystal may be unstable against one.", "The values with spin–orbit coupling rest on a further run, with no atom moved. All the others leave it out. In our tests on six compounds, our DFT code and VASP differed by 0.01 eV per atom on average in the coupling's effect on the formation energy.", "The hull is built from a list of measured and predicted phases of these elements, in the same method. Most of those were relaxed by a learned potential and then loosely by DFT, which in a few left the potential's cell as it was.", "The formation energy leaves out zero-point energy, which matters with so much hydrogen.", "A label such as Rb1 counts that element's sites, in the structure's order.", "The formation energy is relative to bcc Rb, H₂ molecules and solid I₂.", "Our list of phases has no other structure of this formula, so none was compared.", "The gap in r²SCAN+rVV10 is typically 20 to 30% too narrow, by our tests.", "With spin–orbit coupling a gap in r²SCAN+rVV10 is usually too narrow, so it needn't be nearer the real one than the gap without."], "values": {"formation_energy_eV_per_atom": -1.242, "energy_above_hull_meV_per_atom": 42, "cohesive_energy_eV_per_atom": 2.68, "band_gap_eV": 4.37, "gap_is_direct": false, "least_direct_gap_eV": 4.43, "density_g_per_cm3": 3.7, "volume_Å3_per_atom": 35.81, "magnetic_order": "none", "formation_energy_with_spin_orbit_eV_per_atom": -1.231, "band_gap_with_spin_orbit_eV": 4.19, "least_direct_gap_with_spin_orbit_eV": 4.24, "dimensions_of_bonding": 3, "is_polar": false, "nearest_neighbours_Å": {"H–H": 0.75, "Rb–H": 2.9, "H–I": 2.94, "Rb–I": 3.62}, "neighbours": {"Rb1": "8 I (4 at 3.62, 2 at 3.98 and 2 at 4.36 Å) and 2 Rb at 4.24 Å [RbI₈ cube]", "Rb2": "2 H at 2.90 and 2.96 Å (15° apart) and 6 I at 3.63 to 3.97 Å", "H": "1 H at 0.75 Å and 2 Rb at 2.90 and 2.96 Å", "I1": "8 Rb at 3.62 to 4.36 Å", "I2": "1 H at 2.94 Å and 6 Rb at 3.62 to 3.98 Å"}, "lowest_mixture_of_other_formulas": [{"formula": "RbI", "space_group": "Fm-3m", "share_of_atoms": 0.75, "formation_energy_eV_per_atom": -1.71, "structure_is_from": "the Materials Project"}, {"formula": "H2", "space_group": "I4/mmm", "share_of_atoms": 0.25, "formation_energy_eV_per_atom": -0.004, "structure_is_from": "the Materials Project"}], "energy_above_that_mixture_meV_per_atom": 42}, "structure": {"cell": {"a": 4.608, "b": 6.563, "c": 10.254, "alpha": 103.07, "beta": 101.54, "gamma": 101.2}, "sites": [["Rb", "1a", 0, 0, 0], ["Rb", "2i", 0.1254, 0.6723, 0.3106], ["H", "2i", 0.5, 0.4507, 0.4728], ["I", "1e", 0.5, 0.5, 0], ["I", "2i", 0.2639, 0.8804, 0.6885]], "relaxed_in": "r²SCAN+rVV10", "before_relaxation": {"source": "a calculated one from the Alexandria database", "space_group": "P-1", "cell": {"a": 4.816, "b": 6.868, "c": 10.371, "alpha": 103.72, "beta": 99.95, "gamma": 104.97}, "sites": [["Rb", "1a", 0, 0, 0], ["Rb", "2i", 0.0974, 0.6788, 0.3137], ["H", "2i", 0.4957, 0.4505, 0.4728], ["I", "1e", 0.5, 0.5, 0], ["I", "2i", 0.2724, 0.8843, 0.691]]}}, "notes_on_the_results": {"notes": ["No moments survive from a start with parallel spins.", "The band gap is indirect, from the zone-boundary point k = (0, 0.5, −0.5) to Γ. The least direct gap lies at Γ. Here k is in the reciprocal axes of the conventional cell."], "on_the_method": {"known_error": "On compounds with a large volume per atom in our tests, it missed measured formation enthalpies by 0.06 eV per atom and volumes by 1.7% on average. Its competing phases and elements may have used any of our builds. Put on one zero, their energies agreed within 0.13 meV per atom in nine of ten, but about one magnetic run in fifty ended in another state."}}, "run_times": {"relaxation_and_ground_state": ["The learned potential PET-MAD, first guess at the structure, which DFT may not use (8 atoms): 18 s on 4 vCPUs (AMD EPYC).", "Our DFT code, r²SCAN+rVV10 single point, 2 runs (8 atoms): 7 s (24 k-points) and 15 s (30 k-points, spin-polarised) on 4 vCPUs (Intel Xeon).", "Our DFT code, r²SCAN+rVV10 relaxation, 3 runs (8 atoms): from 5 s (40 k-points, 2 steps) to 14 s (140 k-points, 2 steps) on 16 vCPUs (Intel Xeon), summing to 25 s.", "Our DFT code, r²SCAN+rVV10 single point with band energies (8 atoms, 40 k-points, bands at 101 k-points): 10 s on 16 vCPUs (Intel Xeon).", "Our DFT code, r²SCAN+rVV10 single point with band energies (8 atoms, 40 k-points, bands at 29 k-points): 14 s on 4 vCPUs (Intel Xeon).", "Our DFT code, r²SCAN+rVV10+SOC single point with band energies, 2 runs (8 atoms, 24 k-points): 6 s (with a search for the band edges over many further k-points) and 8 s (bands at 10 k-points) on 16 vCPUs.", "Together these used 17 vCPU-minutes."]}}